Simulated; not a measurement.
{"step": "SiF4* → SiF3* + F*", "face": "Ru(0001)", "about": "Part of a network of reactions for the thermal atomic layer deposition of Ru on itself. The slab was cut from the crystal at rev-vdW-DF2's lattice (a = 2.711, c = 4.276 Å), and is 6.4 Å thick, with its lowest 50% of atoms held. In rev-vdW-DF2's tests of this slab with Cl, CO and an adatom, a finer k-mesh than the energies' moved an energy of adsorption by up to 0.01 eV (0.5%), a wider cell (where the site was the same) by 0.01 eV (0.6%), and more held layers by 0.07 eV (3.3%), where the percentages are of those energies' mean size.", "method": "Plane-wave PAW DFT in our DFT code. rev-vdW-DF2 made the structures and vibrations, from starts that learned potentials proposed, and r²SCAN+rVV10, optB88-vdW and RPBE are single points on those structures. optB88-vdW is close kin to rev-vdW-DF2, so their agreement shows little, and RPBE has no dispersion, so it binds large fragments too weakly. A star marks what is adsorbed. Each fragment is alone in its cell on a clean face, where a film that grows is crowded and rough. Energies are electronic, with no zero-point energy unless they say so. The slab is Ru64, with its lowest 32 atoms held, in a cell of 1.02 nm² by 25 Å, with a dipole correction. Its k-mesh is 2×2 shifted for structures and 3×3 shifted for energies, which are extrapolated from a Gaussian smearing of 0.2 eV. Each energy had a search for lower electronic states. rev-vdW-DF2's also tested for a magnet, and the other methods have spin only where it found one. Wavenumbers are with the slab held still, so by the reduced mass the stretch of a bond to one of its atoms is too low, by up to about half where that atom is much the lighter. Reactants and products are each at their lowest found, and apart, from runs that aren't among those timed here. For a metal complex that any cycle doses, a whole silane, H2, O2, O3 and N2O, that is only among the forms in which it lands from the gas. Free molecules and solids were relaxed in rev-vdW-DF2 too, in cells and meshes of their own, and each method has one cutoff for them and the slab. Atoms count as bonded within 1.22 times the sum of their covalent radii plus 0.1 Å, and hollows of different stacking aren't told apart.", "search": "The learned potential PET-MAD began 18 scans and 40 guesses with the bonds half made, and refined the lowest. Another learned potential climbed from 32 copies of the lowest tops. DFT tried 2 of the lowest paths, and a lower one may exist. Moves between sites and conformers are taken to be faster than the step. One calculator jumped between all these structures, which is the likely cause of any warning on its trajectory's energy.", "known_errors": ["Against 15 barriers of small molecules on Ru, Rh, Ir and NiAl, derived from measurements (three are those of functionals that match molecular beams, one of them RPBE), the mean absolute error was 0.41 eV (46% of the mean size) in rev-vdW-DF2, 0.50 (55%) in r²SCAN+rVV10, 0.35 (39%) in optB88-vdW and 0.16 (18%) in RPBE. On average rev-vdW-DF2 put the 7 from the gas 0.56 eV (77%) too low, the 5 splittings on the surface 0.29 eV (31%) too low and the 3 recombinations 0.28 eV (22%) too high. In rev-vdW-DF2, 29 differences between them of over 0.2 eV (0.87 on average) were 58% off, and 86% had the right sign. So rev-vdW-DF2 missed our pass mark (0.2 eV and 25%, with differences under 50% off and 85% right in sign). RPBE met it. Trends between faces are barely tested. No measured case had a halogen, a precursor or a large ligand, or was on Mo or a silicide.", "A random 162 steps were searched again on PET-MAD alone, about three times as hard and from another seed. In rev-vdW-DF2 its top was over 0.1 eV lower (about 14% of a typical barrier) in 24, and that much higher in 11. Only 10 of the lower ones were converged saddles that lead to the products, and those were at most 0.5 eV lower.", "As a test of the program alone, VASP made r²SCAN+rVV10 single points on the same structures for 1099 steps of smaller fragments without spin. Its barriers differed from our DFT code's by a mean 0.004 eV (0.6% of their mean size), and by at most 0.03."], "outcome": "The top is a saddle that was converged on DFT's forces, with a negative curvature along its mode. DFT relaxations from its two sides gave the structures before and after it. Those could stop at 0.05 eV/Å, so either may be a shelf and no true minimum. It's the highest point of a path of several stages, not all of which DFT followed. The reactants are still whole on both sides of this saddle, so it only changes how they're bound. A further search went on from there towards the products, and its top lies 0.33 eV lower in rev-vdW-DF2.", "top_above_the_reactants_eV": {"rev-vdW-DF2": 0.63, "r²SCAN+rVV10": 0.53, "optB88-vdW": 0.67, "RPBE": 1.01, "range": "0.48 eV, 68% of their mean size (0.14 eV without RPBE)"}, "top_above_the_free_molecule_eV": {"rev-vdW-DF2": 0.42, "r²SCAN+rVV10": 0.19, "optB88-vdW": 0.37, "RPBE": 1.15, "range": "0.96 eV, 180% of their mean size (0.23 eV without RPBE)", "signs": "agree"}, "reaction_energy_eV": {"rev-vdW-DF2": 0.02, "r²SCAN+rVV10": -0.14, "optB88-vdW": 0.09, "RPBE": 0.51, "range": "0.65 eV, 342% of their mean size (0.23 eV without RPBE)", "signs": "differ"}, "rates": {"about": "By transition-state theory, at kT/h over the highest in free energy of the top and the two sides, with no tunnelling, diffusion or count of equivalent paths. Where two fragments meet, a constant is per site, and is to be multiplied by both coverages. The adsorbate's atoms vibrate harmonically on a rigid slab, with imaginary modes and those under 50 cm⁻¹ raised to that, which understates the entropy of what is loosely bound.", "°C": [200, 300, 400], "forward": {"rev-vdW-DF2_zero_point_change_to_the_top_eV": -0.04, "rev-vdW-DF2_prefactor_over_the_top_at_300_°C_per_s": "6.2e+11", "log10_rate_constant_per_s": {"rev-vdW-DF2": [5.4, 6.6, 7.4], "r²SCAN+rVV10": [6.5, 7.5, 8.1], "optB88-vdW": [5.1, 6.3, 7.1], "RPBE": [1.4, 3.2, 4.5], "range": [5.1, 4.3, 3.6], "range_without_RPBE": [1.4, 1.2, 1.0]}}, "backward": {"rev-vdW-DF2_zero_point_change_to_the_top_eV": 0.03, "rev-vdW-DF2_prefactor_over_the_top_at_300_°C_per_s": "3.1e+12", "log10_rate_constant_per_s": {"rev-vdW-DF2": [5.7, 6.9, 7.7], "r²SCAN+rVV10": [5.1, 6.4, 7.3], "optB88-vdW": [6.1, 7.2, 8.0], "RPBE": [6.9, 7.8, 8.5], "range": [1.8, 1.4, 1.2], "range_without_RPBE": [1.0, 0.8, 0.7]}}, "from_the_gas": {"about": "Of an ideal gas that is trapped at every collision, and then either leaves or takes this step, on 15 sites a nm².", "collisions_per_site_and_s_at_10_Pa": [7900.0, 7200.0, 6600.0], "log10_chance_per_collision": {"rev-vdW-DF2": [-7.6, -6.7, -6.0], "r²SCAN+rVV10": [-5.2, -4.7, -4.3], "optB88-vdW": [-7.1, -6.2, -5.6], "RPBE": [-15.4, -13.1, -11.4], "range": [10.2, 8.4, 7.1], "range_without_RPBE": [2.4, 2.0, 1.7]}}}, "in_rev-vdW-DF2": {"apart": {"SiF4*": "no bond to the slab", "F*": "F to 3 Ru", "SiF3*": "Si to 3 Ru"}, "along_the_path": {"before": {"eV_against_the_top_on_the_structures_mesh": -0.63, "parting_Si2–F3_Å": 1.58, "bonded": "no bond to the slab"}, "top": {"eV_against_the_top_on_the_structures_mesh": 0.0, "parting_Si2–F3_Å": 1.67, "bonded": "Si to 1 Ru; F to 1 Ru (×2)"}, "after": {"eV_against_the_top_on_the_structures_mesh": -0.08, "parting_Si2–F3_Å": 1.74, "bonded": "Si to 2 Ru; F to 1 Ru (×2)"}}, "at_the_top": {"bonds_to_the_slab_Å": {"Si2–Ru(s)": [2.9], "F3–Ru(s)": [2.31], "F4–Ru(s)": [2.36]}, "own_bonds_Å": {"F1–Si2": 1.6, "Si2–F3": 1.67, "Si2–F4": 1.66, "Si2–F5": 1.59}, "bader_charge_e": -0.39, "bader_charges_e": {"F1": -0.85, "Si2": 3.0, "F3": -0.85, "F4": -0.85, "F5": -0.83}, "work_function_eV": {"clean": 5.3, "with_it": 5.79}, "d_band_centre_of_the_bonded_atoms_when_clean_eV": -1.46, "largest_move_of_a_slab_atom_Å": 0.05, "wavenumbers_cm-1": "88i 22 37 54 61 130 215 299 302 320 418 570 773 803 910", "structure_Å": "F1 0.00 0.00 3.16; Si2 1.34 -0.72 2.68; F3 0.75 -2.23 2.32; F4 2.31 0.60 2.37; F5 2.19 -1.22 3.94; Ru(s) 2.16 0.19 0.05; Ru(s) 0.81 -2.16 0.01"}}, "notes": ["SiF4* is taken as it lands from the gas, with no full bond from its Si to the slab. A form with one may be much lower, and may be the one in which it lands on another face.", "In RPBE the reactant lies above the free molecule at this structure, so that method's rates here mean little."], "run_times": ["a search for a fragment's poses with the learned potential PET-MAD (69 atoms): 220 s on 16 vCPUs (AMD EPYC).", "a search for a step's saddles with the learned potential PET-MAD, 2 runs (69 atoms): 1,188 to 1,519 s each on 16 vCPUs (Intel Xeon).", "rev-vdW-DF2 search for a saddle and its ends in our DFT code, with the learned potential PET-MAD choosing the steps, 2 runs (69 atoms): 432 to 1,467 s each on 16 vCPUs (AMD EPYC, Intel Xeon).", "rev-vdW-DF2 relaxation of a slab in our DFT code (64 atoms): 29 s on 16 vCPUs (AMD EPYC).", "rev-vdW-DF2 single point on a slab in our DFT code, with a search for lower electronic states, 3 runs (64 to 69 atoms): 18 to 483 s each on 16 vCPUs (AMD EPYC, Intel Xeon).", "r²SCAN+rVV10 single point on a slab in our DFT code, with a search for lower electronic states, 2 runs (64 to 69 atoms): 115 to 224 s each on 16 vCPUs (AMD EPYC).", "optB88-vdW single point on a slab in our DFT code, with a search for lower electronic states, 2 runs (64 to 69 atoms): 35 to 46 s each on 16 vCPUs (AMD EPYC).", "RPBE single point on a slab in our DFT code, with a search for lower electronic states, 2 runs (64 to 69 atoms): 31 to 68 s each on 16 vCPUs (AMD EPYC, Intel Xeon).", "searches for saddles and their ends with a learned potential, and not DFT (69 atoms): 6 s on one shared H100.", "rev-vdW-DF2 force constants of an adsorbate by finite differences in our DFT code (69 atoms): 459 s on 16 vCPUs (AMD EPYC)."]}